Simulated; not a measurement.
{"formula": "GaAl2", "space_group": "Fddd", "property": "Bader charges", "method": {"name": "r²SCAN, with Bader's analysis of the density", "program": "our DFT code", "known_error": "In our tests on over 100 crystals, our DFT code's and VASP's mean charges of an element differed by 0.01 e in the median, and by about 0.3 e at most, in perchlorates, where our DFT code's match a calculation with all the electrons."}, "notes": ["A Bader charge is not an oxidation state: in a salt it's usually smaller, and in an alloy it also counts how the atoms share the space.", "Our own script averages the atoms' charges, and gives any maximum of the density on a bond between two like atoms of a non-metal or metalloid to those atoms.", "Electrons between the atoms, as in an electride, count as an atom's unless the density has a maximum there."], "structure": {"origin_choice": 2, "cell": {"a": 4.919, "b": 8.419, "c": 9.58}, "sites": [["Ga", "8a", 0.125, 0.125, 0.125], ["Al", "16f", 0.125, 0.4573, 0.125]], "relaxed_in": "r²SCAN", "starting_structure": "a calculated one from the Open Quantum Materials Database"}, "values": {"mean_charges_e": {"Ga": -0.82, "Al": 0.41}, "mean_basin_volumes_Å3": {"Ga": 20.2, "Al": 14.7}}, "ground_state": {"method": "r²SCAN", "program": "our DFT code", "energy_above_hull_meV_per_atom": 92, "magnetic_order": "none"}, "notes_on_the_results": {"notes": ["The remaining notes are on the crystal's structure and ground state.", "Another structure of this formula, one from Alexandria in space group Pnma, lies 22 meV per atom below the crystal."]}, "run_times": {"this_property": ["Our DFT code, r²SCAN single point with Bader charges (6 atoms, 864 k-points): 19 s on 4 vCPUs (Intel Xeon)."]}}